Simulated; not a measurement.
{"formula": "K3UPu2S6", "space_group": "C2/m", "property": "electric field gradients and quadrupole couplings", "method": {"name": "r²SCAN+rVV10", "program": "dft", "known_error": "In our tests on 74 crystals, none a known magnet or with a U, 83 quadrupole couplings lay typically 10% from the measured ones, but small ones can be far off, and in four salts with nearly degenerate d orbitals Fe's Mössbauer splittings were mostly 1.6 to 3 times too large."}, "notes": ["The gradients are for atoms at rest. Vzz is the tensor's principal value of largest size. A coupling is the size of eQVzz/h, for the isotope's tabulated quadrupole moment Q (Stone, IAEA, INDC(NDS)-0833, 2021). A site's number counts its element's sites in the structure's order.", "Spin–orbit coupling is left out, which can move the gradients at and beside U and Pu. In our tests it moved some heavy elements' by next to nothing, and Bi's in Bi₂Se₃ by over half.", "The gradients are those of the magnetic state, whose order, uneven filling of the orbitals or slight distortion can give a site a gradient or an asymmetry that the structure's symmetry forbids. Where it makes a site's atoms differ, the largest is given. An NQR line leaves out the hyperfine field of that order, which would split it.", "The remaining notes are on the crystal's structure and ground state.", "A partly filled 5f shell has several states in r²SCAN, and a calculation can end in one that is up to 0.1 eV per atom above the lowest, with another gap and another ranking of the magnetic orders.", "The ground state's moments on uranium and plutonium are the spins alone, without the orbital moments that spin–orbit coupling brings. The real moments on uranium and plutonium, and their order, may be quite different, or they may vanish.", "r²SCAN puts the filled 5f levels of uranium and plutonium too high and the empty ones too low, so the real gap may be much wider than r²SCAN's.", "r²SCAN+rVV10 can choose the wrong magnetic order, or give one to a crystal that really has none."], "caution": "Some of these results are doubtful; see the notes after them.", "structure": {"cell": {"a": 7.168, "b": 12.39, "c": 7.64, "beta": 108.37}, "sites": [["K", "2a", 0, 0, 0], ["K", "4g", 0, 0.3329, 0], ["U", "2d", 0, 0.5, 0.5], ["Pu", "4h", 0, 0.1665, 0.5], ["S", "4i", 0.2375, 0, 0.7065], ["S", "8j", 0.2339, 0.3351, 0.7075]], "relaxed_in": "r²SCAN+rVV10", "starting_structure": "a calculated one from the Alexandria database"}, "values": {"sites": {"K1": {"Vzz_1e21_V_per_m2": -1.52, "asymmetry": 0.04, "Vzz_axis": "at 46° to its shortest bond (to S)", "isotope": "39K", "quadrupole_coupling_size_MHz": 2.21, "highest_NQR_line_MHz": 1.11}, "K2": {"Vzz_1e21_V_per_m2": -1.54, "asymmetry": 0.02, "Vzz_axis": "at 45° to its shortest bond (to S)", "isotope": "39K", "quadrupole_coupling_size_MHz": 2.25, "highest_NQR_line_MHz": 1.12}, "U": {"Vzz_1e21_V_per_m2": null}, "Pu": {"Vzz_1e21_V_per_m2": null}, "S1": {"Vzz_1e21_V_per_m2": -0.41, "asymmetry": 0.77, "isotope": "33S", "quadrupole_coupling_size_MHz": 0.696, "highest_NQR_line_MHz": 0.381}, "S2": {"Vzz_1e21_V_per_m2": -0.55, "asymmetry": 0.62, "isotope": "33S", "quadrupole_coupling_size_MHz": 0.928, "highest_NQR_line_MHz": 0.493}}}, "ground_state": {"method": "r²SCAN+rVV10", "program": "dft", "energy_above_hull_meV_per_atom": 0, "magnetic_order": "ferromagnetic"}, "notes_on_the_results": {"notes": ["In 10²¹ V/m², Vzz comes out as +10.1 (asymmetry 0.35) at U and −9.86 (asymmetry 0.94) at Pu. That isn't given as a value, since the f shell may be partly filled, and this calculation can't be relied on for which of its orbitals are filled.", "Where the asymmetry is near 1, Vzz's sign and axis say little."]}, "run_times": {"this_property": ["r²SCAN+rVV10 single point with electric field gradients (12 atoms, 180 k-points, spin-polarised): 3.4 min on 16 vCPUs (Intel Xeon)."]}}